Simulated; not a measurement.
{"series": "Zr(N(CH3)2)2(Cp)* → Zr(N(CH3)2)2* + (Cp)* (Cp is cyclopentadienyl, C5H5), on the clean faces of conductors", "what_changes": "the face", "about": "These values are gathered from the members' own records, and the series may have further members that aren't given here. A pair of members is compared in the methods that have both. The methods disagree on it if two put it in opposite orders, each by more than any stated margin, and it's otherwise too close to tell if one is within that margin. Signs are counted likewise. A percentage is null where the mean size is within the margin. Agreement between methods doesn't show that they're right.", "quantities": [{"quantity": "the reaction's energy, in eV", "methods_and_checks": ["Plane-wave PAW DFT. rev-vdW-DF2 made the structures and vibrations, from starts that learned potentials proposed, and r²SCAN+rVV10, optB88-vdW and RPBE are single points on those structures. optB88-vdW is close kin to rev-vdW-DF2, so their agreement shows little, and RPBE has no dispersion, so it binds large fragments too weakly. A star marks what is adsorbed. Each fragment is alone in its cell on a clean face, where a film that grows is crowded and rough. Energies are electronic, with no zero-point energy unless they say so. Against 9 binding energies of H, O and small molecules on Ru, Rh and Ir, derived from measurements, the mean absolute error was 0.33 eV (29% of the mean size) in rev-vdW-DF2, 0.49 (43%) in r²SCAN+rVV10, 0.33 (29%) in optB88-vdW and 0.29 (25%) in RPBE. In rev-vdW-DF2, all of them were too strong. RPBE's error is mostly that of NH₃ and two alkanes, which it binds too weakly or not at all. In rev-vdW-DF2, 7 differences between them of over 0.2 eV (0.61 on average) were 25% off, and 100% had the right sign. So rev-vdW-DF2 missed our pass mark (0.2 eV and 25%, with differences under 50% off and 85% right in sign). Trends between faces are barely tested. No measured case had a halogen, a precursor or a large ligand, or was on Mo or a compound. In all 26 whole reactions that were checked against tabulated enthalpies (of metal halides, carbonyls and RuO₄), all four methods put the way from the gaseous precursor to the film too far uphill, by a mean 1.6 to 1.9 eV a molecule (47% to 57% of the mean size). Their spread doesn't show this error, and how it's shared among the steps is unknown."], "members": [{"member": "D0₂₃-ZrAl₃(110)", "rev-vdW-DF2": 0.88, "r²SCAN+rVV10": 0.96, "optB88-vdW": 0.9, "RPBE": 0.53}, {"member": "ZrSi₂(021)", "rev-vdW-DF2": 0.69, "r²SCAN+rVV10": 0.67, "optB88-vdW": 0.75, "RPBE": 0.34}]}, {"quantity": "the barrier, as the rise from the reactants to the highest of them, the top and the products, in eV"}]}